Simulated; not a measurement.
{"film": "amorphous In–Ga–Zn oxide (In:Ga:Zn = 5:1:6)", "defect": "one H in an oxygen vacancy", "method": "Plane-wave PAW DFT in VASP 6.6.1, with the potentials In_d, Ga_d_GW, Zn, O and H, at 450 eV, in a periodic amorphous cell of about 72 metal atoms, made self-consistent at the one k-point (¼, ¼, ¼). Each run begins with a rough one in PBEsol, which in a charged cell gives a BRMIX warning, as it starts from neutral atoms. Every run is a single point at a structure that r²SCAN relaxed in our DFT code, in a cell that a learned potential had quenched. A defect's structure is a minimum from a search about one site. It needn't be the lowest there, nor its charge the stable one. The cell has one defect for about 100 O, and a uniform background cancels any charge. Its O are matched to the perfect film's by the least movement, which also names any vacant site, and a distance from the defect is from the nearest of that site and its H. r²SCAN and LAK are meta-GGAs, and HSE06 is a screened hybrid. A shift is a core electron's binding energy, as XPS sees it, less its element's mean in the perfect cell. An initial-state shift has no hole, and is that of the depth of r²SCAN's 1s level, for the metals too. A shift with the hole comes from the cost in total energy of taking an electron from one atom's O 1s, In 3d, Ga 2p or Zn 2p shell and out of the cell, while the valence electrons relax, without spin, and the atoms and the other core electrons are held. That cost less the 1s level's depth is set against its mean over eight O, or two atoms of that metal, drawn at random from the perfect cell, and the difference is added to the initial-state shift. A defect's cell is aligned with the perfect one on the levels of the half of the atoms that lie furthest from the defect. The atoms described are any hydroxyl's O, the nearest metal to any H on metal and, where electrons are trapped, the nearby metal or pair of metals whose spheres gain most s electrons in r²SCAN. Beside an H, those must also match the metals that hold the electrons in our DFT code. If that leaves no O or no metal, the most changed one is added, which is that within 4 Å whose 1s level the defect moves most, up or down. In, Ga and Zn count as bonded to O within 2.65, 2.35 and 2.5 Å, and to H within 2.45, 2.2 and 2.25, and H to O within 1.3.", "film's_making": "The film is modelled by 7 cubic, periodic and stoichiometric cells of 162 atoms, with no surface and no hydrogen of their own. A learned potential cooled each from a melt, at 10 K/ps from 1,900 to 700 K, at no pressure. 1 more of this film's cells was dropped for beginning to crystallise. r²SCAN relaxed the cells to zero pressure, though a cube keeps a shear stress of about 1 GPa, and aged them: it put a vacancy (neutral, and +2) or a proton at each O, or a hydride beside each metal atom, relaxed, undid that and relaxed again, and kept any form that was over 0.04 eV lower with no O–O or metal–metal bond. A wider search can still find lower ones. A sputtered or ALD film isn't made so, and its structure may differ.", "known_errors": "An initial-state shift can have the wrong sign beside a defect: in our first 450 or so defects, r²SCAN's hole added 0.4 to 1.0 eV at a hydroxyl, and took 0.3 to 1.0 eV from a metal with trapped electrons, 0.2 ± 0.1 from a hydride's metal and 0.1 ± 0.2 from an O beside a vacancy. Beside a charged defect that was alone, with no free carriers, the shifts would be roughly 0.2 eV higher for each positive charge and lower for each negative one, which can be 100% of them, and that isn't added. The few drawn atoms leave the zero of the shifts with a hole unsure by about 0.04 eV, or 8% of a shift of 0.5 eV. In five defects' cells, a cutoff of 600 eV or four k-points moved r²SCAN's shifts by at most 0.01 eV, or 2% of their mean size. Between gases, such shifts were within about 5% of those of PySCF with all electrons, though each metal had only two or three gases. No larger cell was tried, and no second code has repeated a film.", "lab_check": "Against hydroxyls' measured O 1s shifts in eight crystalline hydroxides and oxyhydroxides, r²SCAN's were 14% (0.16 eV) off on average, mostly too small, which passes our bar of 25%. LAK's and HSE06's were 12% off. In amorphous InGaZnO₄, ZnGa₂O₄ and ZnAl₂O₄, seven separations of O 1s from a metal's line, less the same in that metal's own oxide, were 92% (0.23 eV) off in r²SCAN, which misses that bar, though the sources themselves scatter by 0.1 to 0.3 eV. The shifts of metal–metal bonds in GaSe and InSe had the right sign and were 33% too small, but are too few for a test. No shift at a vacancy or a hydride was checked.", "series": "XPS shifts: single H atoms in oxygen vacancies in amorphous In–Ga–Zn oxide (In:Ga:Zn = 5:1:6)", "cell": {"name": "cell 7, site 101", "atoms_with_no_defect": "In30 Ga6 Zn36 O90", "side_Å": 12.73, "film's_density_g/cm³": 6.14}, "charge": "+1", "hydrogen_is": "H on metal", "metals_about_the_vacant_site_in_the_perfect_film": "In2Zn2", "atoms_within_4_Å_of_the_defect_or_described_below,_by_their_numbers_in_this_cell,_xyz_in_Å": "the vacant site: 0.27 -0.29 0.19; H 161: 0.00 0.00 0.00; In 27: -1.18 -0.64 1.15; In 19: 0.19 -0.80 -1.87; Zn 45: 1.04 1.91 -0.45; O 152: 1.91 0.46 -1.46; O 141: 0.82 -1.03 2.58; Zn 71: 0.86 -2.76 1.03; O 91: 0.55 -2.70 -0.98; O 126: -0.73 2.63 -0.58; Zn 49: 3.09 -0.49 -0.18; Zn 53: -2.19 1.48 -1.10; O 72: -1.20 0.65 -2.53; O 149: -1.14 -2.73 1.04; O 151: -2.90 0.29 0.35; O 103: 1.09 2.34 1.46; O 140: -1.99 -1.75 -1.57; O 153: 2.79 -2.29 0.77; In 16: 1.55 1.04 3.02; O 92: 3.28 0.40 1.61; O 76: -2.05 -0.48 2.94; Zn 43: -1.34 -3.43 -0.77; Zn 44: -0.64 3.36 1.30; Zn 57: -3.72 -1.06 -0.85; In 12: 3.11 -1.46 2.71", "about_this_form": ["The film doesn't go back once this defect is undone, so its changes include a lasting rearrangement."], "atoms": [{"line": "O 1s of atom 152", "is": "the most changed O within 4 Å", "neighbours_(and_how_many_O_each_metal_has)": "Zn at 1.98 Å (4 O), Zn at 1.98 Å (4 O), Zn at 2.07 Å (4 O), In at 2.17 Å (5 O)", "from_the_defect_Å": 2.45, "in_the_perfect_film": "Zn at 1.96 Å (4 O), Zn at 1.98 Å (4 O), Zn at 2.03 Å (5 O), In at 2.14 Å (5 O)", "moved_from_there_Å": 0.17, "initial-state_shift_in_r²SCAN_eV": 0.83, "of_which_the_change_from_the_perfect_film_eV": 0.4, "shift_with_the_hole_eV": {"r²SCAN": 0.76, "LAK": 0.76, "HSE06": 0.78}}, {"line": "In 3d of atom 27", "is": "the nearest metal to an H on metal", "neighbours": "O at 1.99, 2.09, 2.12 and 2.49 Å; H at 1.77 Å; nearest metal Zn at 2.94 Å", "from_the_defect_Å": 1.77, "in_the_perfect_film": "O at 2.03, 2.03, 2.04, 2.07 and 2.52 Å; nearest metal Zn at 2.92 Å", "moved_from_there_Å": 0.51, "initial-state_shift_in_r²SCAN_eV": 0.31, "of_which_the_change_from_the_perfect_film_eV": 0.62, "shift_with_the_hole_eV": {"r²SCAN": 0.14, "LAK": 0.11, "HSE06": 0.14}}], "other_atoms_within_4_Å": {"columns": "the atom (and its neighbours), its distance from the defect in Å, its initial-state shift in r²SCAN, and the change in that from the perfect film, in eV", "rows": ["In 19 (5 O and 1 H, was 5 O) 2.05 0.50 0.34", "Zn 45 (4 O and 1 H, was 5 O) 2.22 0.10 0.48", "O 141 (In4Zn, was In3Zn) 2.56 -0.11 0.33", "Zn 71 (5 O, was 6 O) 2.67 0.14 0.38", "O 91 (InGaZn2) 2.70 0.19 0.35", "O 126 (Zn4) 2.79 -0.27 0.11", "Zn 49 (4 O) 2.85 0.34 0.11", "Zn 53 (4 O) 2.86 -0.12 -0.09", "O 72 (InGaZn, was In2GaZn) 2.87 -0.07 -0.19", "O 149 (InZn3) 2.94 0.17 0.17", "O 151 (In2Zn2) 2.94 0.03 -0.05", "O 103 (InZn3) 2.97 -0.14 0.11", "O 140 (In2Zn2) 3.08 0.07 0.04", "O 153 (In2Zn2) 3.27 0.32 0.15", "In 16 (6 O) 3.38 -0.21 -0.01", "O 92 (In2Zn2) 3.40 -0.06 -0.02", "O 76 (In3Zn) 3.60 0.02 0.06", "Zn 43 (4 O) 3.65 0.23 0.14", "Zn 44 (5 O) 3.66 -0.66 0.02", "Zn 57 (4 O) 3.96 0.05 -0.06", "In 12 (6 O) 3.97 -0.19 0.22"]}, "initial-state_shifts_in_r²SCAN_of_the_cell's_89_O": {"mean_change_from_the_perfect_film_of_the_12_within_4_Å_eV": 0.12, "greatest_eV": {"here": 0.83, "at_the_same_sites_in_the_perfect_film": 0.75}, "number_over_+0.8_eV": {"here": 1, "at_the_same_sites_in_the_perfect_film": 0}}, "rough_addition_to_the_shifts_beside_the_defect_if_it_were_alone,_with_no_background_or_free_carriers,_as_a_point_charge_in_the_film's_calculated_static_permittivity_eV": 0.19, "mean_seconds_for_one_hole_on_16_vCPUs,_with_the_last_two_starting_from_r²SCAN's_orbitals": {"the start in PBEsol": 304, "r²SCAN": 532, "LAK": 596, "HSE06": 2810}, "run_times": ["r²SCAN ground state, with core levels and field gradients, in VASP, 2 runs (162 atoms): 542 to 623 s each on 16 vCPUs (Intel Xeon).", "single points with a core hole in r²SCAN, then LAK, then HSE06, in VASP, 2 runs (162 atoms): 3,561 to 4,927 s each on 16 vCPUs (AMD EPYC).", "LAK ground state, with core levels and field gradients, in VASP (162 atoms): 574 s on 16 vCPUs (AMD EPYC).", "HSE06 ground state, with core levels and field gradients, in VASP (162 atoms): 2,660 s on 16 vCPUs (Intel Xeon)."]}